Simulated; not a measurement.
{"property": "XPS core-level shifts at a defect", "host": "silicon", "formula": "Si", "space_group": "Fd-3m", "defect": "an interstitial F", "symbol": "F_i(+1)", "charge": 1, "series": ["Core-level shifts of the host's atoms around an interstitial guest in silicon"], "method": "Every value is calculated by DFT, and not measured, in the plane-wave PAW program VASP 6.6.1. The cell has 216 sites, on a lattice from r²SCAN in our DFT code, with one mean-value k-point, a cutoff of 410 eV and the PAW files F and Si_GW. The start is the lowest state of this charge in an earlier search of many sites, shapes and spins, in r²SCAN and HSE06. Its relaxation is in the meta-GGA r²SCAN, as a closed shell. That state's bonds, charges and core levels are used to choose at most three atoms, within 5.5 Å of the defect. On that structure, r²SCAN, the screened hybrid HSE06 and the GGA PBEsol give each one's binding energy as the difference of two total energies (ΔSCF), without and with a whole core hole. Its electron leaves the cell, the valence electrons relax, and the atoms and the other core electrons are held. The hole has no spin, and there is no spin–orbit coupling. Such an energy holds a constant of the PAW file, so only its shift is given, from a reference in the same supercell. Our own code aligns each cell with the perfect one by its far atoms' core levels, and takes out the potential of a charged defect's images, as Kumagai and Oba's point charges (Phys. Rev. B 89, 195205) in the crystal's calculated static permittivity. The warm-ups start from neutral atoms' density, which in a charged cell draws a harmless warning from VASP's mixer (BRMIX).", "definitions": "A positive shift is to a higher binding energy. It's that between two peaks of one sample, with one Fermi level, in the limit of few defects. A defect that moves the Fermi level also moves all the peaks together, which isn't counted. A charged defect's own potential is counted, with no screening by free carriers or by a nearby defect of the other sign. The initial-state part is from the Kohn–Sham core level in the ground state, and the screening part is the rest, which is negative where the electrons screen the hole better than at the reference. The final state is the one that an SCF with a closed shell reached, and there are no satellites, widths or intensities. Few atoms lie beside a dilute defect, so a shift doesn't show that its peak could be seen. A small v is a vacancy.", "lab_check": "This method missed its lab check, whose mark was a mean miss of 25%. On 36 shifts of a host's atom with one or two known bonds changed, r²SCAN's mean miss was 0.63 eV, or 56% of the measured shifts' mean size (59% in HSE06 and 52% in PBEsol). Of the 34 that were measured at 0.3 eV or more, it gave 33 the right sign and 1 almost no shift, but it gave the smaller shift of Si–H in silicon the wrong sign. All are lines of O, C, Si, Ge or As, so no metal's line was checked, and none was measured at a lone defect in a bulk crystal. They are of the same bond at a surface, at an interface or in a film, where its strain, screening and charge differ. Our shift was too large in 13 of the 14 where our defect was charged (mostly O–H), and too small in 15 of the 22 where it was neutral. On 6 shifts between two forms of a guest, mostly in heavily doped or implanted samples, r²SCAN's mean miss was 2.55 eV (89%), with every sign right. Most of that miss is from two shifts in SiO₂ between forms of opposite charge, which it made about 2.5 times too large.", "known_error": "In our tests in r²SCAN, a cell about twice as large moved 35 shifts at 16 charged defects by a mean 0.02 eV (1.5% of their mean size) and at most 0.08, and 12 shifts at 6 neutral ones by a mean 0.04 eV (6%) and at most 0.15, at a deep defect in silicon. A cutoff of 600 eV with harder PAW files for the light elements moved 20 shifts by a mean 0.01 eV (0.7%). Like atoms' core levels in the perfect cells differ by up to 0.04 eV, and mostly by under 0.01, so a shift of under 0.1 eV means little. Searching 61 defects again, with three times the random moves, found a lower state at 7 of their 183 stable charges (4%).", "notes": ["F's own line isn't given, as this defect is the reference for F's other forms in this crystal.", "With one k-point, atoms that should be alike beside a deep defect in silicon can differ in their places and shifts, and the most shifted of them is the one given. ", "In our tests on a few gas molecules, the frozen core of this PAW file for Si made Si 2p shifts about 10% larger than all-electron ΔSCF's in PySCF with bonds to F or Cl, and about 20% with bonds to O."], "lines": [{"line": "Si 2p", "atom": "Si2", "which": "the Si whose bonds the defect changes most, or one of several such, which is on or near a site of its own, 1.7 Å from the nearest part of the defect", "neighbours_in_r²SCAN": "1 F at 1.75 Å and 3 Si at 2.33 Å", "against": "the line of Si in the perfect crystal", "shift_eV": {"r²SCAN": 1.6, "HSE06": 1.66, "PBEsol": 1.42}, "agreement_between_methods": "The three methods agree on the sign. They span 0.24 eV, or 15% of their mean size.", "parts_in_r²SCAN_eV": {"initial_state": 1.45, "screening": 0.15}, "alignment_and_images_included_in_r²SCAN_eV": 0.23, "reference_sites_in_r²SCAN": [{"neighbours": "4 Si at 2.36 Å"}]}], "structure_in_r²SCAN": {"shape": "One F lies between the sites, with 2 Si at 1.75 Å. Of the host's other atoms, these have drawn apart: Si–Si from 2.36 to 3.50 Å.", "largest_force_eV_per_Å": 0.02, "triplet_above_the_closed_shell_at_this_structure_and_k_point_eV": 1.04, "nearest_and_most_shifted_atoms": {"columns": "atom, x, y and z (Å from the defect's middle), and initial-state shift (eV; Si 2p) from its own site in the perfect crystal, or for one of the defect's own atoms from its reference", "rows": ["F1 0.000 0.000 0.000 –", "Si2 1.014 -1.005 -1.009 +1.45", "Si3 -1.005 1.014 1.010 +1.45", "Si4 -2.141 -0.670 2.146 +0.29", "Si5 -0.668 -2.142 -2.146 +0.30", "Si6 -2.139 2.150 -0.675 +0.30", "Si7 2.150 -2.141 0.673 +0.30", "Si8 0.680 2.149 2.143 +0.30", "Si9 2.150 0.678 -2.146 +0.29", "Si10 -3.400 -2.023 0.674 +0.34", "Si11 -2.022 -3.401 -0.674 +0.34", "Si12 -3.399 0.677 -2.028 +0.34", "Si13 -0.669 -2.023 3.404 +0.34", "Si14 -2.021 -0.670 -3.405 +0.34", "Si15 0.678 -3.401 2.027 +0.34", "Si16 2.032 0.677 3.404 +0.34", "Si17 3.410 -0.670 2.026 +0.34"]}, "primitive_cell_Å": ["0.0000 2.7221 -2.7221", "-2.7221 -2.7221 0.0000", "0.0000 2.7221 2.7221"], "supercell_matrix": [[-3, -6, -3], [-3, 0, 3], [-3, 0, -3]], "nearest_image_Å": 16.3}, "run_times": ["r²SCAN relaxation in VASP, with core levels and a triplet's single point (217 atoms): 1,629 s on 16 vCPUs (AMD EPYC).", "r²SCAN relaxation of the perfect cell in VASP, with core levels and Bader charges (216 atoms): 645 s on 16 vCPUs (AMD EPYC).", "r²SCAN single point in VASP, and its Bader charges in critic2 (216 atoms): 600 s on 16 vCPUs (AMD EPYC).", "r²SCAN single points without a core hole and with each, in VASP, from a semilocal warm-up, 2 runs (216 to 217 atoms): 972 to 1,036 s each on 16 vCPUs (AMD EPYC).", "HSE06 single point without a core hole, in VASP, from a semilocal warm-up, 2 runs (216 to 217 atoms): 1,399 to 1,732 s each on 16 vCPUs (AMD EPYC).", "HSE06 single point with a core hole, in VASP, from a semilocal warm-up, 2 runs (216 to 217 atoms): 1,426 to 1,663 s each on 16 vCPUs (AMD EPYC).", "PBEsol single points without a core hole and with each, in VASP, from a semilocal warm-up, 2 runs (216 to 217 atoms): 398 to 415 s each on 16 vCPUs (AMD EPYC).", "PBEsol single point without a core hole, in VASP, from a semilocal warm-up (216 atoms): 205 s on 16 vCPUs (AMD EPYC)."]}